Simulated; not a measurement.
{"formula": "ThGeS", "space_group": "I4/mmm", "property": "Seebeck coefficient against doping and temperature", "of": {"carriers": "holes"}, "method": {"name": "Boltzmann equation at a constant relaxation time, on HSE06's bands with spin–orbit coupling, as our own script fitted them to its levels and r²SCAN's", "program": "The DFT code and BoltzTraP2 26.3.1", "known_error": "In our tests on five undoped semimetals at 300 K, it had the wrong sign in two, and missed the measured coefficients by 8 to 79 μV/K, while it gave another, Fe₂VAl, a false gap of about 1 eV. In later tests with the DFT code on ScAs and WSi₂, whose bands overlap by over 1 eV, it had the right signs, and missed their small coefficients by up to 7 μV/K. Our only test on a doped crystal whose bands overlap by over 0.1 eV in r²SCAN was Cu₃SbSe₄, which is really a semiconductor, and there it missed measured coefficients by up to 370 μV/K."}, "notes": ["Each mass is that of one parabolic band with as many holes and the same conductivity or Seebeck coefficient. Those are of the holes alone, and count the undoped crystal's own among them.", "While one sign of carrier conducts, the coefficient depends on how the relaxation time changes with energy, and not on its length. The second set of values has scattering in proportion to the density of states, which in doped crystals missed measurements by more, nearly always falling short, and sometimes had the wrong sign. Among undoped semimetals it had the measured sign in CoSi, NbP, NbAs, TaAs and ScAs, but on r²SCAN's bands not in Fe₂VAl.", "Doping only moves the Fermi level in the static crystal's bands, which is crude at 10²¹ per cm³. Phonon drag and polarons are left out, and whether the crystal can be so doped or so heated isn't calculated."], "caution": "Some of these results are doubtful; see the notes after them.", "structure": {"cell": {"a": 3.967, "c": 17.165}, "sites": [["Th", "4e", 0, 0, 0.1391], ["Ge", "4c", 0, 0.5, 0], ["S", "4e", 0, 0, 0.3122]], "relaxed_in": "r²SCAN", "starting_structure": "a measured one from the Crystallography Open Database"}, "values": {"net_doping_per_cm3": [1e+18, 1e+19, 1e+20, 1e+21], "seebeck_coefficient_microvolt_per_K": {"300 K": [34, 34, 30, 6], "600 K": [55, 54, 50, 17], "900 K": [57, 56, 54, 27]}, "seebeck_coefficient_with_scattering_by_density_of_states_microvolt_per_K": {"300 K": [32, 32, 32, 15], "600 K": [48, 48, 47, 26], "900 K": [51, 51, 51, 33]}, "seebeck_coefficient_by_axis_microvolt_per_K": {"a": {"300 K": [35, 35, 31, 6], "600 K": [56, 56, 52, 18], "900 K": [58, 58, 56, 27]}, "c": {"300 K": [0, 0, -1, -2], "600 K": [3, 3, 2, -4], "900 K": [3, 3, 2, -5]}}, "conductivity_over_relaxation_time_1e18_per_ohm_m_s": {"300 K": [420, 430, 450, 560], "600 K": [400, 400, 420, 540], "900 K": [380, 380, 400, 510]}, "conductivity_over_relaxation_time_by_axis_1e18_per_ohm_m_s": {"a": {"300 K": [620, 620, 650, 820], "600 K": [580, 580, 610, 790], "900 K": [560, 560, 580, 740]}, "c": {"300 K": [36, 36, 36, 35], "600 K": [35, 35, 36, 35], "900 K": [35, 35, 35, 35]}}, "undoped_seebeck_coefficient_microvolt_per_K": {"300 K": 34, "600 K": 55, "900 K": 57}, "undoped_seebeck_coefficient_with_scattering_by_density_of_states_microvolt_per_K": {"300 K": 32, "600 K": 48, "900 K": 51}, "undoped_seebeck_coefficient_by_axis_microvolt_per_K": {"a": {"300 K": 35, "600 K": 56, "900 K": 58}, "c": {"300 K": 0, "600 K": 3, "900 K": 3}}, "undoped_conductivity_over_relaxation_time_1e18_per_ohm_m_s": {"300 K": 420, "600 K": 400, "900 K": 380}, "undoped_conductivity_over_relaxation_time_by_axis_1e18_per_ohm_m_s": {"a": {"300 K": 620, "600 K": 580, "900 K": 560}, "c": {"300 K": 36, "600 K": 35, "900 K": 35}}, "undoped_carriers_of_each_sign_per_cm3": {"300 K": 8.2e+20, "600 K": 8.3e+20, "900 K": 8.7e+20}, "fermi_level_below_the_valence_band_top_eV": {"300 K": [0.17, 0.17, 0.18, 0.29], "600 K": [0.17, 0.17, 0.18, 0.29], "900 K": [0.16, 0.16, 0.18, 0.29]}, "conductivity_mass_in_electron_masses": {"300 K": [0.063, 0.063, 0.065, 0.09], "600 K": [0.07, 0.07, 0.072, 0.095], "900 K": [0.079, 0.079, 0.081, 0.1]}, "seebeck_mass_in_electron_masses": {"300 K": [1.2, 1.2, 1.1, 0.36], "600 K": [1.1, 1.1, 1.0, 0.5], "900 K": [0.95, 0.95, 0.92, 0.55]}, "highest_power_factor_over_relaxation_time_1e10_W_per_m_K2_s": {"300 K": 49, "600 K": 120, "900 K": 120}, "doping_at_that_power_factor_per_cm3": {"300 K": 1e+17, "600 K": 1e+17, "900 K": 1e+17}, "seebeck_coefficient_at_that_power_factor_microvolt_per_K": {"300 K": 34, "600 K": 55, "900 K": 57}, "overlap_of_these_bands_eV": 1.19}, "ground_state": {"method": "r²SCAN", "program": "dft", "energy_above_hull_meV_per_atom": 0, "magnetic_order": "none"}, "notes_on_the_results": {"notes": ["The bands are r²SCAN's, corrected by a fit to HSE06's own levels at 54 k-points. Near the edges the fit misses a point that is left out of it by about 11 meV, on average.", "The bands have an overlap of 1.19 eV, against an overlap of 1.07 eV in r²SCAN with spin–orbit coupling. A narrow gap or an overlap can change much with the method, and these results with it. HSE06 places f bands only roughly, so these results would be unreliable if the narrow f bands of Th lay near a band edge, which this calculation doesn't tell.", "Within 0.3 eV of their top, the valence bands have maxima at a point near k = (0.22, 0.22, 0.33) (8 valleys), at a point near k = (0.25, 0.2, 0.72) (16 valleys, 0.02 eV lower), at a point near k = (0.31, 0.15, 0.9) (8 valleys, 0.03 eV lower), at a point near k = (0.23, 0.22, 0.64) (8 valleys, 0.03 eV lower) and further off at other points. Here k is in the reciprocal axes of the conventional cell. Valleys with a barrier of under 15 meV between them count as one.", "BoltzTraP2 interpolated the bands from 773 k-points that symmetry leaves distinct, and misses further points in and around the overlap by about 8 meV.", "If the real crystal has a gap, even HSE06 may leave it too narrow or closed, since the structure was relaxed without one, which can move the bonds that set it.", "The undoped crystal's own electrons and holes change the coefficient by 10 μV/K or more up to 10²¹ per cm³ at 300 K, up to 10²¹ at 600 K and up to 10²¹ at 900 K, and the second set's often at heavier doping and lower temperature too. Those values hang on the overlap, and on giving electrons and holes the same relaxation time.", "The undoped values hang on the overlap, and the coefficient above all on the assumption that electrons and holes have the same relaxation time.", "The values without an axis are for grains of all orientations side by side. It can conduct under 5% as well along c as it does at best, so the coefficient there is of little use, and a few carriers of the other sign can set it.", "The highest power factor is sought among the dopings of 10¹⁷ to 10²¹ per cm³ that give the coefficient the carriers' own sign, and leave the Fermi level within 0.5 eV of the overlap. At 300, 600 and 900 K it is still rising at one of those limits. At 300, 600 and 900 K its coefficient is under 100 μV/K in size, so the carriers' own conduction of heat would leave a poor thermoelectric.", "The remaining notes are on the crystal's structure and ground state.", "Learned potentials relaxed some other structures of this formula and put them higher, and DFT didn't calculate them, so one may still be lower."]}, "run_times": {"this_property": ["r²SCAN+SOC single point with band energies, 11 runs (6 atoms, 512 k-points): from 8 s (bands at 7 k-points) to 24 s (bands at 135 k-points) on 16 vCPUs (AMD EPYC), summing to 2.8 min.", "Gaussian-process model of a hybrid's correction to the bands, 4 runs: 2 s each on 4 vCPUs (Intel Xeon), summing to 8 s.", "HSE06+SOC single point with band energies, 3 runs (6 atoms, 75 k-points, light settings): from 55 s to 59 s (both of those: bands at 12 k-points) on 16 vCPUs (AMD EPYC), summing to 2.8 min.", "BoltzTraP2, band interpolation and Boltzmann transport (6 atoms, 7 bands, 773 irreducible k-points): 26 s on 4 vCPUs (Intel Xeon).", "BoltzTraP2, band interpolation and search for valleys (6 atoms, 7 bands, 773 irreducible k-points): 23 s on 4 vCPUs (Intel Xeon).", "Together these used 94 vCPU-minutes."]}}